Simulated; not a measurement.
{"series": "exchange with a surface group, as the face changes (reaction: In(CH₃)₃(g) + H* → In(CH₃)₂* + CH₄(g); crystal: InN; cover of the other sites: H)", "what_changes": "the face", "about": "These values are gathered from the members' own records, and the series may have further members that aren't given here. A pair of members is compared in the methods that have both. The methods disagree on it if two put it in opposite orders, each by more than any stated margin, and it's otherwise too close to tell if one is within that margin. Signs are counted likewise. A percentage is null where the mean size is within the margin. Agreement between methods doesn't show that they're right.", "quantities": [{"quantity": "the barrier from the lowest earlier minimum on the surface to the saddle, in eV", "methods_and_checks": ["Plane-wave PAW DFT on slabs in the DFT code, with no zero-point terms. A learned potential proposed the structures, r²SCAN+rVV10 converged them, and any other method is a single point on those. This sort of step hasn't been checked against measurements. Where 17 of our saddles' energies from the gas were set against experiments, mostly for small molecules on silicon and metals, r²SCAN+rVV10 was off by 0.38 eV on average (70% of their mean size), and too low in 16. On the same structures the error was 0.30 eV (55%) in rev-vdW-DF2, 0.28 eV (51%) in RPBE. RPBE has no dispersion term, so can put a state that dispersion binds, as it does a large adsorbed molecule, far too high. The methods' agreement is therefore also counted without it."], "members": [{"member": "(000-1), at a surface N atom, with one top atom in four uncovered", "note": "Its own record lists a doubt.", "r²SCAN+rVV10": 1.43, "HSE06-D3(BJ)": 1.57, "rev-vdW-DF2": 1.29, "RPBE": 1.28, "ωB97M-V": 1.75}, {"member": "(0001), at a surface In atom, with one top atom in four uncovered", "note": "Other bonds changed too, so its value isn't this step's."}, {"member": "(0001)-2×2 with N adatoms, at a surface N adatom", "r²SCAN+rVV10": 1.18, "HSE06-D3(BJ)": 1.21, "rev-vdW-DF2": 0.99, "RPBE": 0.82}], "agreement": {"margin": 0.03, "all methods but RPBE": {"on_each_member's_sign": {"agree": 2, "disagree": 0}, "on_each_pair's_order": {"agree": 1, "disagree": 0}}, "all methods": {"on_each_member's_sign": {"agree": 2, "disagree": 0}, "on_each_pair's_order": {"agree": 1, "disagree": 0}}, "HSE06-D3(BJ) against r²SCAN+rVV10": {"on_each_member's_sign": {"agree": 2, "disagree": 0}, "on_each_pair's_order": {"agree": 1, "disagree": 0}, "mean_difference": 0.085, "mean_absolute_difference_as_percent_of_the_mean_size": 6.5, "mean_absolute_difference_in_changes_between_members_as_percent_of_their_mean_size": 44.0}, "rev-vdW-DF2 against r²SCAN+rVV10": {"on_each_member's_sign": {"agree": 2, "disagree": 0}, "on_each_pair's_order": {"agree": 1, "disagree": 0}, "mean_difference": -0.165, "mean_absolute_difference_as_percent_of_the_mean_size": 12.6, "mean_absolute_difference_in_changes_between_members_as_percent_of_their_mean_size": 20.0}, "RPBE against r²SCAN+rVV10": {"on_each_member's_sign": {"agree": 2, "disagree": 0}, "on_each_pair's_order": {"agree": 1, "disagree": 0}, "mean_difference": -0.255, "mean_absolute_difference_as_percent_of_the_mean_size": 19.5, "mean_absolute_difference_in_changes_between_members_as_percent_of_their_mean_size": 84.0}}}, {"quantity": "the largest rise on the whole way from the reactants to the products, any desorption included, in eV", "methods_and_checks": ["Plane-wave PAW DFT on slabs in the DFT code, with no zero-point terms. A learned potential proposed the structures, r²SCAN+rVV10 converged them, and any other method is a single point on those. This sort of step hasn't been checked against measurements. Where 17 of our saddles' energies from the gas were set against experiments, mostly for small molecules on silicon and metals, r²SCAN+rVV10 was off by 0.38 eV on average (70% of their mean size), and too low in 16. On the same structures the error was 0.30 eV (55%) in rev-vdW-DF2, 0.28 eV (51%) in RPBE. RPBE has no dispersion term, so can put a state that dispersion binds, as it does a large adsorbed molecule, far too high. The methods' agreement is therefore also counted without it."], "members": [{"member": "(000-1), at a surface N atom, with one top atom in four uncovered", "note": "Its own record lists a doubt.", "r²SCAN+rVV10": 1.43, "HSE06-D3(BJ)": 1.57, "rev-vdW-DF2": 1.29, "RPBE": 1.28, "ωB97M-V": 1.75}, {"member": "(0001), at a surface In atom, with one top atom in four uncovered", "note": "Other bonds changed too, so its value isn't this step's."}, {"member": "(0001)-2×2 with N adatoms, at a surface N adatom", "r²SCAN+rVV10": 1.18, "HSE06-D3(BJ)": 1.21, "rev-vdW-DF2": 0.99, "RPBE": 1.36}], "agreement": {"margin": 0.03, "all methods but RPBE": {"on_each_member's_sign": {"agree": 2, "disagree": 0}, "on_each_pair's_order": {"agree": 1, "disagree": 0}}, "all methods": {"on_each_member's_sign": {"agree": 2, "disagree": 0}, "on_each_pair's_order": {"agree": 0, "disagree": 1}}, "HSE06-D3(BJ) against r²SCAN+rVV10": {"on_each_member's_sign": {"agree": 2, "disagree": 0}, "on_each_pair's_order": {"agree": 1, "disagree": 0}, "mean_difference": 0.085, "mean_absolute_difference_as_percent_of_the_mean_size": 6.5, "mean_absolute_difference_in_changes_between_members_as_percent_of_their_mean_size": 44.0}, "rev-vdW-DF2 against r²SCAN+rVV10": {"on_each_member's_sign": {"agree": 2, "disagree": 0}, "on_each_pair's_order": {"agree": 1, "disagree": 0}, "mean_difference": -0.165, "mean_absolute_difference_as_percent_of_the_mean_size": 12.6, "mean_absolute_difference_in_changes_between_members_as_percent_of_their_mean_size": 20.0}, "RPBE against r²SCAN+rVV10": {"on_each_member's_sign": {"agree": 2, "disagree": 0}, "on_each_pair's_order": {"agree": 0, "disagree": 1}, "mean_difference": 0.015, "mean_absolute_difference_as_percent_of_the_mean_size": 12.6, "mean_absolute_difference_in_changes_between_members_as_percent_of_their_mean_size": 132.0}}}, {"quantity": "the saddle's energy from the gas, in eV", "methods_and_checks": ["Plane-wave PAW DFT on slabs in the DFT code, with no zero-point terms. A learned potential proposed the structures, r²SCAN+rVV10 converged them, and any other method is a single point on those. This sort of step hasn't been checked against measurements. Where 17 of our saddles' energies from the gas were set against experiments, mostly for small molecules on silicon and metals, r²SCAN+rVV10 was off by 0.38 eV on average (70% of their mean size), and too low in 16. On the same structures the error was 0.30 eV (55%) in rev-vdW-DF2, 0.28 eV (51%) in RPBE. RPBE has no dispersion term, so can put a state that dispersion binds, as it does a large adsorbed molecule, far too high. The methods' agreement is therefore also counted without it."], "members": [{"member": "(000-1), at a surface N atom, with one top atom in four uncovered", "note": "Its own record lists a doubt.", "r²SCAN+rVV10": -0.41, "HSE06-D3(BJ)": -0.45, "rev-vdW-DF2": -0.22, "RPBE": 0.78, "ωB97M-V": -0.19}, {"member": "(0001), at a surface In atom, with one top atom in four uncovered", "note": "Its own record lists a doubt. One of its states has partly filled levels, and so no true spin state.", "r²SCAN+rVV10": -0.05, "HSE06-D3(BJ)": -0.02, "rev-vdW-DF2": 0.07, "RPBE": 1.02}, {"member": "(0001)-2×2 with N adatoms, at a surface N adatom", "r²SCAN+rVV10": 0.36, "HSE06-D3(BJ)": 0.34, "rev-vdW-DF2": 0.52, "RPBE": 1.36}], "agreement": {"margin": 0.03, "all methods but RPBE": {"on_each_member's_sign": {"agree": 2, "disagree": 1}, "on_each_pair's_order": {"agree": 3, "disagree": 0}}, "all methods": {"on_each_member's_sign": {"agree": 1, "disagree": 2}, "on_each_pair's_order": {"agree": 3, "disagree": 0}}, "HSE06-D3(BJ) against r²SCAN+rVV10": {"on_each_member's_sign": {"agree": 2, "disagree": 0, "too_close_to_tell": 1}, "on_each_pair's_order": {"agree": 3, "disagree": 0}, "mean_difference": -0.01, "mean_absolute_difference_as_percent_of_the_mean_size": 11.0, "mean_absolute_difference_in_changes_between_members_as_percent_of_their_mean_size": 9.1}, "rev-vdW-DF2 against r²SCAN+rVV10": {"on_each_member's_sign": {"agree": 2, "disagree": 1}, "on_each_pair's_order": {"agree": 3, "disagree": 0}, "mean_difference": 0.157, "mean_absolute_difference_as_percent_of_the_mean_size": 57.3, "mean_absolute_difference_in_changes_between_members_as_percent_of_their_mean_size": 9.1}, "RPBE against r²SCAN+rVV10": {"on_each_member's_sign": {"agree": 1, "disagree": 2}, "on_each_pair's_order": {"agree": 3, "disagree": 0}, "mean_difference": 1.09, "mean_absolute_difference_as_percent_of_the_mean_size": 397.6, "mean_absolute_difference_in_changes_between_members_as_percent_of_their_mean_size": 24.7}}}, {"quantity": "the adsorption energy, in eV", "methods_and_checks": ["Plane-wave PAW DFT on slabs in the DFT code, with no zero-point terms. A learned potential proposed the structures, r²SCAN+rVV10 converged them, and any other method is a single point on those. This sort of step hasn't been checked against measurements. Where 17 of our saddles' energies from the gas were set against experiments, mostly for small molecules on silicon and metals, r²SCAN+rVV10 was off by 0.38 eV on average (70% of their mean size), and too low in 16. On the same structures the error was 0.30 eV (55%) in rev-vdW-DF2, 0.28 eV (51%) in RPBE. RPBE has no dispersion term, so can put a state that dispersion binds, as it does a large adsorbed molecule, far too high. The methods' agreement is therefore also counted without it."], "members": [{"member": "(000-1), at a surface N atom, with one top atom in four uncovered", "note": "Its own record lists a doubt.", "r²SCAN+rVV10": -1.84, "HSE06-D3(BJ)": -2.01, "rev-vdW-DF2": -1.52, "RPBE": -0.5, "ωB97M-V": -1.94}, {"member": "(0001)-2×2 with N adatoms, at a surface N adatom", "r²SCAN+rVV10": -0.82, "HSE06-D3(BJ)": -0.87, "rev-vdW-DF2": -0.47, "RPBE": 0.54}], "agreement": {"margin": 0.03, "all methods but RPBE": {"on_each_member's_sign": {"agree": 2, "disagree": 0}, "on_each_pair's_order": {"agree": 1, "disagree": 0}}, "all methods": {"on_each_member's_sign": {"agree": 1, "disagree": 1}, "on_each_pair's_order": {"agree": 1, "disagree": 0}}, "HSE06-D3(BJ) against r²SCAN+rVV10": {"on_each_member's_sign": {"agree": 2, "disagree": 0}, "on_each_pair's_order": {"agree": 1, "disagree": 0}, "mean_difference": -0.11, "mean_absolute_difference_as_percent_of_the_mean_size": 8.3, "mean_absolute_difference_in_changes_between_members_as_percent_of_their_mean_size": 11.8}, "rev-vdW-DF2 against r²SCAN+rVV10": {"on_each_member's_sign": {"agree": 2, "disagree": 0}, "on_each_pair's_order": {"agree": 1, "disagree": 0}, "mean_difference": 0.335, "mean_absolute_difference_as_percent_of_the_mean_size": 25.2, "mean_absolute_difference_in_changes_between_members_as_percent_of_their_mean_size": 2.9}, "RPBE against r²SCAN+rVV10": {"on_each_member's_sign": {"agree": 1, "disagree": 1}, "on_each_pair's_order": {"agree": 1, "disagree": 0}, "mean_difference": 1.35, "mean_absolute_difference_as_percent_of_the_mean_size": 101.5, "mean_absolute_difference_in_changes_between_members_as_percent_of_their_mean_size": 2.0}}}, {"quantity": "the reaction energy, in eV", "methods_and_checks": ["Plane-wave PAW DFT on slabs in the DFT code, with no zero-point terms. A learned potential proposed the structures, r²SCAN+rVV10 converged them, and any other method is a single point on those. This sort of step hasn't been checked against measurements. Where 17 of our saddles' energies from the gas were set against experiments, mostly for small molecules on silicon and metals, r²SCAN+rVV10 was off by 0.38 eV on average (70% of their mean size), and too low in 16. On the same structures the error was 0.30 eV (55%) in rev-vdW-DF2, 0.28 eV (51%) in RPBE. RPBE has no dispersion term, so can put a state that dispersion binds, as it does a large adsorbed molecule, far too high. The methods' agreement is therefore also counted without it."], "members": [{"member": "(000-1), at a surface N atom, with one top atom in four uncovered", "note": "Its own record lists a doubt.", "r²SCAN+rVV10": -1.24, "HSE06-D3(BJ)": -1.22, "rev-vdW-DF2": -1.07, "RPBE": -0.43, "ωB97M-V": -1.12}, {"member": "(0001), at a surface In atom, with one top atom in four uncovered", "note": "Other bonds changed too, so its value isn't this step's."}, {"member": "(0001)-2×2 with N adatoms, at a surface N adatom", "r²SCAN+rVV10": -0.85, "HSE06-D3(BJ)": -0.9, "rev-vdW-DF2": -0.78, "RPBE": -0.43}], "agreement": {"margin": 0.03, "all methods but RPBE": {"on_each_member's_sign": {"agree": 2, "disagree": 0}, "on_each_pair's_order": {"agree": 1, "disagree": 0}}, "all methods": {"on_each_member's_sign": {"agree": 2, "disagree": 0}, "on_each_pair's_order": {"agree": 0, "disagree": 0, "too_close_to_tell": 1}}, "HSE06-D3(BJ) against r²SCAN+rVV10": {"on_each_member's_sign": {"agree": 2, "disagree": 0}, "on_each_pair's_order": {"agree": 1, "disagree": 0}, "mean_difference": -0.015, "mean_absolute_difference_as_percent_of_the_mean_size": 3.3, "mean_absolute_difference_in_changes_between_members_as_percent_of_their_mean_size": 17.9}, "rev-vdW-DF2 against r²SCAN+rVV10": {"on_each_member's_sign": {"agree": 2, "disagree": 0}, "on_each_pair's_order": {"agree": 1, "disagree": 0}, "mean_difference": 0.12, "mean_absolute_difference_as_percent_of_the_mean_size": 11.5, "mean_absolute_difference_in_changes_between_members_as_percent_of_their_mean_size": 25.6}, "RPBE against r²SCAN+rVV10": {"on_each_member's_sign": {"agree": 2, "disagree": 0}, "on_each_pair's_order": {"agree": 0, "disagree": 0, "too_close_to_tell": 1}, "mean_difference": 0.615, "mean_absolute_difference_as_percent_of_the_mean_size": 58.9, "mean_absolute_difference_in_changes_between_members_as_percent_of_their_mean_size": 100.0}}}]}